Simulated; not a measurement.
{"formula": "Cs2PbI2Br2", "space_group": "I4/mmm", "property": "relaxed structure and formation energy", "method": {"name": "r²SCAN+rVV10", "program": "dft"}, "notes": ["A learned potential took the relaxation's first steps, and DFT finished it. No distortion of lower symmetry was looked for, except any that an order of spins or orbitals brings, so the crystal may be unstable against one.", "The values with spin–orbit coupling rest on a further run, with no atom moved. All the others leave it out. In our tests on four compounds of Pb, formation energies lay 0.12 eV per atom below measured enthalpies on average without the coupling, and 0.03 below with it.", "The hull is built from a list of measured and predicted phases of these elements, in the same method. Most of those were relaxed by a learned potential and then loosely by DFT, which in a few left the potential's cell as it was.", "Without spin–orbit coupling, which lowers free atoms of Tl, Pb, Bi and Po, the cohesive energy is too high.", "The formation energy is relative to bcc Cs, fcc Pb, solid I₂ and solid Br₂.", "Our list of phases has no other structure of this formula, so none was compared.", "Without spin–orbit coupling, the gap in r²SCAN+rVV10 of a halide of Tl or Pb is typically about 10% too narrow.", "With spin–orbit coupling a gap in r²SCAN+rVV10 is usually too narrow, so it needn't be nearer the real one than the gap without."], "structure": {"cell": {"a": 5.857, "c": 19.002}, "sites": [["Cs", "4e", 0, 0, 0.3675], ["Pb", "2a", 0, 0, 0], ["I", "4e", 0, 0, 0.1683], ["Br", "4c", 0, 0.5, 0]], "relaxed_in": "r²SCAN+rVV10", "before_relaxation": {"source": "a calculated one, made by putting other elements into a structure from the Materials Project or the Crystallography Open Database and relaxing it with the learned potential PET-OMat", "space_group": "I4/mmm", "cell": {"a": 5.986, "c": 19.726}, "sites": [["Cs", "4e", 0, 0, 0.3648], ["Pb", "2a", 0, 0, 0], ["I", "4e", 0, 0, 0.1648], ["Br", "4c", 0, 0.5, 0]]}}, "values": {"formation_energy_eV_per_atom": -1.5, "energy_above_hull_meV_per_atom": 14, "cohesive_energy_eV_per_atom": 3.0, "band_gap_eV": 2.37, "gap_is_direct": true, "least_direct_gap_eV": 2.37, "density_g_per_cm3": 4.52, "volume_Å3_per_atom": 46.56, "magnetic_order": "none", "formation_energy_with_spin_orbit_eV_per_atom": -1.458, "band_gap_with_spin_orbit_eV": 1.52, "least_direct_gap_with_spin_orbit_eV": 1.52, "dimensions_of_bonding": 3, "is_polar": false, "nearest_neighbours_Å": {"Pb–Br": 2.93, "Pb–I": 3.2, "Cs–I": 3.79}, "neighbours": {"Cs": "5 I (1 at 3.79 and 4 at 4.20 Å) and 4 Br at 3.86 Å", "Pb": "4 Br at 2.93 Å and 2 I at 3.20 Å [PbBr₄I₂ octahedron]", "I": "1 Pb at 3.20 Å and 5 Cs (1 at 3.79 and 4 at 4.20 Å)", "Br": "2 Pb at 2.93 Å (180° apart) and 4 Cs at 3.86 Å"}, "lowest_mixture_of_other_formulas": [{"formula": "Cs4PbBr6", "space_group": "R-3c", "share_of_atoms": 0.524, "formation_energy_eV_per_atom": -1.802, "structure_is_from": "the Materials Project"}, {"formula": "CsPbI3", "space_group": "Pnma", "share_of_atoms": 0.476, "formation_energy_eV_per_atom": -1.196, "structure_is_from": "the Materials Project"}], "energy_above_that_mixture_meV_per_atom": 14}, "notes_on_the_results": {"notes": ["Through its 2 I and 4 Br, Pb shares corners with 4 Pb (Pb–Br–Pb 180°). That count leaves out Cs.", "No moments survive from a start with parallel spins.", "The band gap is direct, at the zone-boundary point k = (0.5, 0.5, 0). Here k is in the reciprocal axes of the conventional cell."], "on_the_method": {"known_error": "On compounds with a large volume per atom in our tests, it missed measured formation enthalpies by 0.06 eV per atom and volumes by 1.7% on average. Its competing phases and elements may have used any of our builds. Put on one zero, their energies agreed within 0.13 meV per atom in nine of ten, but about one magnetic run in fifty ended in another state."}}, "run_times": {"relaxation_and_ground_state": ["The learned potential PET-MAD, first guess at the structure, which DFT may not use (7 atoms): 13 s on 4 vCPUs (AMD EPYC).", "r²SCAN+rVV10 single point, 2 runs (7 atoms): 3 s (25 k-points) and 7 s (32 k-points, spin-polarised) on 4 vCPUs.", "r²SCAN+rVV10 relaxation (7 atoms, 32 k-points, 8 steps): 18 s on 4 vCPUs (Intel Xeon).", "r²SCAN+rVV10 relaxation (7 atoms, 147 k-points, 5 steps): 7 s on 16 vCPUs (AMD EPYC).", "r²SCAN+rVV10 single point with band energies, 2 runs (7 atoms, 32 k-points): 7 s (bands at 41 k-points) and 13 s (bands at 16 k-points) on 4 vCPUs.", "r²SCAN+rVV10+SOC single point with band energies, 2 runs (7 atoms, 25 k-points): 5 s (with a search for the band edges over many further k-points) and 6 s (bands at 7 k-points) on 16 vCPUs.", "Together these used 8.9 vCPU-minutes."]}}